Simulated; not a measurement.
{"material": "amorphous Ge₃₄S₃₆Te₃₀", "nominal_atomic_percent": {"Ge": 34.0, "S": 36.0, "Te": 30.0}, "how_its_cells_were_made": "A learned potential (a NEP) cooled 6 melts of about 100 atoms (starting temperature 1200 K) at 0.7 K/ps, under 0.3 GPa, and another, PET-MAD, annealed them. VASP, in r²SCAN+rVV10 without spin, then relaxed each glass's atoms and volume at 0 K. The melts were cooled under a load, which was chosen to bring six trial glasses near their measured densities. So fast a quench leaves more disorder than a real glass has, and the composition may really crystallise or unmix.", "cell": "Number 5 of 6. One cell's values scatter about the glass's.", "atoms_in_the_cell": {"Ge": 34, "S": 36, "Te": 30}, "structure": {"method": "A learned potential's quench, last relaxed in r²SCAN+rVV10 by our DFT code.", "cubic_cell_side_angstrom": 14.494, "positions_angstrom": {"Ge": [[13.54, 14.44, 4.43], [8.94, 11.57, 6.12], [11.96, 10.13, 7.54], [8.6, 14.19, 13.18], [12.57, 6.68, 8.27], [2.3, 13.42, 9.33], [2.3, 10.01, 10.26], [10.29, 9.04, 0.23], [6.6, 6.86, 14.05], [13.92, 11.5, 9.34], [1.39, 11.99, 1.98], [8.69, 4.73, 8.69], [10.26, 5.4, 5.55], [5.97, 10.57, 4.75], [4.58, 7.96, 2.26], [7.39, 8.88, 12.77], [5.42, 10.96, 8.22], [13.02, 2.81, 6.77], [1.7, 3.91, 13.92], [9.98, 5.36, 1.98], [1.16, 4.81, 8.02], [11.17, 11.97, 13.09], [6.58, 5.52, 1.63], [11.72, 2.77, 3.6], [2.02, 0.84, 2.72], [2.88, 1.14, 11.88], [3.31, 4.51, 3.11], [5.86, 9.96, 10.86], [7.74, 6.12, 10.58], [0.64, 7.13, 10.61], [7.54, 8.27, 7.5], [12.58, 11.27, 1.58], [12.23, 0.59, 11.26], [8.97, 1.68, 10.52]], "S": [[8.24, 9.92, 0.13], [1.06, 14.13, 1.14], [10.05, 6.74, 3.67], [12.56, 0.9, 2.68], [2.12, 8.05, 9.21], [11.7, 11.26, 9.45], [11.61, 9.78, 13.06], [0.39, 10.64, 11.17], [13.25, 3.88, 4.83], [3.79, 9.95, 11.89], [14.32, 6.32, 6.95], [9.21, 12.32, 12.12], [8.16, 4.02, 1.92], [0.07, 13.63, 9.05], [6.35, 7.02, 3.27], [12.98, 7.68, 10.19], [11.11, 12.77, 0.72], [4.72, 4.29, 1.36], [11.13, 11.24, 5.79], [1.16, 0.46, 4.8], [2.65, 11.34, 8.5], [4.54, 7.75, 0.02], [0.8, 4.93, 10.26], [12.82, 12.95, 12.04], [0.51, 2.67, 7.74], [11.68, 3.95, 1.71], [14.4, 10.91, 0.44], [10.39, 0.25, 9.71], [8.15, 10.15, 4.55], [7.31, 0.74, 11.7], [11.13, 8.04, 7.21], [11.32, 9.5, 2.16], [7.8, 2.67, 8.88], [14.17, 10.29, 7.44], [3.41, 0.32, 8.09], [2.92, 13.43, 11.46]], "Te": [[7.61, 5.47, 6.48], [5.07, 13.27, 14.22], [10.06, 3.41, 12.18], [4.73, 10.54, 2.5], [14.06, 5.54, 13.93], [7.42, 13.83, 0.95], [9.56, 2.86, 4.94], [4.83, 12.67, 6.03], [13.74, 11.88, 3.86], [1.06, 7.64, 13.09], [3.52, 5.28, 7.17], [4.28, 1.42, 14.07], [4.01, 3.11, 5.22], [5.03, 8.79, 6.4], [8.53, 13.97, 5.19], [0.53, 1.96, 12.56], [6.39, 4.61, 12.46], [9.39, 8.02, 11.21], [1.16, 3.28, 2.13], [10.1, 6.5, 14.16], [6.57, 0.13, 6.96], [2.47, 6.98, 3.36], [12.17, 0.35, 6.59], [4.53, 0.88, 3.22], [5.76, 7.5, 9.51], [8.19, 11.14, 8.52], [3.81, 4.88, 11.5], [11.44, 4.27, 8.62], [10.79, 1.19, 13.65], [3.79, 2.51, 9.82]]}}, "density": {"method": "The volume that VASP's r²SCAN+rVV10 gave after the learned potential's quench.", "known_error": "It was about 4% under the measured density in 32 chalcogenide glasses and films.", "g_per_cm3": 4.06}, "thermal_conductivity": {"method": "Calculated by the harmonic theory of Allen and Feldman, in r²SCAN+rVV10 without spin, by our plane-wave PAW DFT code. That relaxed the cell's atoms again at its volume, to 0.003 eV/Å, and found its force constants by perturbation theory, at 300 eV and Γ. They were interpolated to 4×4×4 wavevectors. The long-ranged forces of the Born charges are left out in this cell, where the filled and empty levels at that k-point, which may be a defect's, lie within 0.5 eV, and the levels there are smeared by 0.05 eV. A mode's diffusivity sums its couplings to the others by the heat flux, and we gave that sum's delta function a Gaussian's standard deviation of 0.46 meV, which is four spacings of the lower half of the modes. The modes have Bose–Einstein statistics, and the structure is frozen at every temperature. Anharmonicity, the long free paths of sound waves, any electrons' heat and a film's interfaces are left out.", "known_error": "It usually reads low, and it failed its check on changes. For about 35 chalcogenide glasses and films at room temperature, it gave a median of about 0.75 of the measured value, and 0.6 to 1.15 for eight in ten. Most bulk selenides read about 0.7, as did Ge₂Sb₂Te₅, the best-measured film, while one laboratory's films and two Te-rich glasses mostly read high. It followed the changes among bulk Ge–Ga–Se glasses, but among like tellurides it did worse than assuming none. Other temperatures are unchecked, and many such glasses soften or crystallise below 600 K.", "at_300_k_w_per_m_k": 0.139, "along_x_y_and_z_at_300_k_w_per_m_k": [0.142, 0.16, 0.115], "by_temperature_w_per_m_k": {"100 K": 0.123, "150 K": 0.132, "200 K": 0.136, "250 K": 0.138, "300 K": 0.139, "400 K": 0.14, "500 K": 0.141, "600 K": 0.141}}, "run_times": ["r²SCAN+rVV10 relaxation, perturbation theory and Allen–Feldman sums in our DFT code (100 atoms): 752 s on 16 vCPUs (AMD EPYC)."]}